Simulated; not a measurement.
{"title": "CF₃• breaking the Si–O back bond of (*O)₂SiF₂, from the Si side, on amorphous SiO₂ with 4.1 F per nm² (after 1 HF), at site 1", "sort": "a radical's attack on a back bond", "process": "chemical etching, by neutral molecules or atoms in a vacuum, with no ions, light or solvent", "equation": "(*O)₂SiF₂ + CF₃(g) → (*O)SiF₂(CF₃) + *O•", "notation": "A star marks an atom that is bound to the rest of the solid, a dot a dangling bond, and (g) one molecule or atom in the gas.", "surface": "amorphous SiO₂ with 4.1 F per nm². The surface had already been through (*O)₃SiF + HF(g) → (*O)₂SiF₂ + *OH. Each earlier step gave the lowest such product that a search found, whatever its barrier. The values are those of this slab's site 1 alone, and a glass's other sites can differ widely, even with the same formula.", "molecules": ["CF₃, trifluoromethyl radical"], "series": [{"series": "A radical breaks one of a surface atom's bonds (the surface: amorphous SiO₂ with 4.1 F per nm²; the site: 1; the bond: to *O (a back bond); the atom's end groups: F₂; the atom's bonds to the solid: 2; the atom that the radical attacks: the reacting one; the earlier steps: 1 × HF)", "what_changes": "the etchant", "here": "CF₃"}, {"series": "A radical breaks one of a surface atom's bonds (the etchant: CF₃; the surface: amorphous SiO₂ with 4.1 F per nm²; the site: 1; the bond: to *O (a back bond); the atom's end groups: F₂; the atom's bonds to the solid: 2; the earlier steps: 1 × HF)", "what_changes": "the atom that the radical attacks", "here": "the reacting one"}, {"series": "A radical breaks one of a surface atom's bonds (the etchant: CF₃; the atom's end groups: F₂; the atom's bonds to the solid: 2; the atom that the radical attacks: the reacting one; the earlier steps: 1 × HF; the kind of bond: one to the solid)", "what_changes": "the surface and its site", "here": "amorphous SiO₂ with 4.1 F per nm²; site 1; (*O)₂SiF₂; bond to *O (a back bond)"}, {"series": "A radical breaks one of a surface atom's bonds (the etchant: CF₃; the surface: amorphous SiO₂ with 4.1 F per nm²; the site: 1; the atom's end groups at first: F; the atom that the radical attacks: the reacting one; the kind of bond: one to the solid; the earlier steps' gas: HF)", "what_changes": "the number of earlier steps on that atom", "here": "1, (*O)₂SiF₂, bond to *O (a back bond)"}], "method": {"slab": "The slab was cut from a glass that the learned potential PET-MAD-S 1.6 quenched from the melt, and that r²SCAN+rVV10 relaxed to zero stress. Its lower part is held, and the cut bonds there are capped with H or OH. That potential chose which silanols to condense, and annealed the top, and r²SCAN+rVV10 then chose among several forms. F took the place of every silanol's OH, and one Si bears two. For this record DFT relaxed all but the 34 held atoms of the slab's 97 (Si₂₉H₇O₅₄F₇), in a periodic cell of 12.05 by 12.04 Å at 91° (1.45 nm²) that is 25 Å high.", "dft": "Plane-wave PAW DFT, with a cutoff of 570 eV (around which the plane waves fade out), the Γ point alone, Gaussian smearing of 0.01 eV and a dipole correction. Each gas is one molecule in a box, at the same cutoff. Structures were converged on r²SCAN+rVV10's own forces, to 0.03 eV/Å unless a doubt says otherwise, by our optimiser, in which a learned potential only chooses the next point. Each energy is then a single point with a search for lower electronic states, magnetic ones included. The values in HSE06-D3(BJ), rev-vdW-DF2 and RPBE are such single points on r²SCAN+rVV10's structures, and not those methods' own minima or saddles. RPBE has no dispersion term, so can put a state that dispersion binds, as it does a large adsorbed molecule, far too high.", "search": "Paths were searched with the potential PET-MAD (PET-MAD-S 1.6, learned from r²SCAN without spin), with D3(BJ) added. From 2 choices of reacting atoms it relaxed 108 poses with the bonds half made, tried to climb from 17 of them to saddles, and drove the bonds from 26 other starts, and found 21 paths, repeats included. 2 of the lowest paths were then tried in DFT. The record gives one that runs downhill from the gas if there is one, and otherwise the lowest, preferring those without side reactions. Each saddle has a negative curvature in DFT, and was followed down on both sides. A lower path, or another reaction altogether, may exist. Any barrier between the gas and the path's start wasn't searched for in DFT. Beside those counts, a second search from 34 new starts, with another learned potential, offered DFT two further paths. The path that is given came from it. Paths that begin after some other reaction were refused. The lowest product was also sought by a second search, from new starts. Products with no other broken bond were also sought from every side of the bond. DFT also relaxed an adsorbed form that an earlier search had met on this surface, for this step or another. That gave the adsorbed complex. In a further try DFT led the etchant to the bond along 5 open lines, which PET-MAD had helped to choose. On a line, one of the etchant's atoms was held near points 0.2 Å apart while the rest relaxed roughly, and was then let go. Saddles were sought freely from the humps of any line that ended as asked. Of 5 starts, none gave the step's new bonds with no other change, and none took the etchant to another atom or bond.", "clusters": "A value “on a cluster” is the slab's in HSE06-D3(BJ), plus the named method's less HSE06-D3(BJ)'s on CH4F5O2Si2, which is cut from each structure around the reacting atoms, with H on its 4 cut bonds. A gas is its own cluster. Those runs are the DFT code's, all-electron and scalar-relativistic, with the functionals in x2c-TZVPPall with added diffuse functions, and with no counterpoise correction. CCSD(T) is on restricted Hartree–Fock orbitals, with a frozen core and frozen natural orbitals, in x2c-TZVPPall, and MP2 adds the step to x2c-QZVPPall with diffuse functions, without extrapolating. Whatever the cluster leaves out, such as most of a molecule's binding by dispersion, stays the hybrid's. As a test of the cut, the change from r²SCAN+rVV10 to HSE06-D3(BJ) in the barrier differs by 0.00 eV between cluster and slab, or 0% of that value.", "zero_point_terms": "They are harmonic, from the vibrations of 10 atoms at and around the reacting bonds, with all the others held.", "warnings": "The optimiser's points go through the program's interface for dynamics, which can warn of a trajectory's energy whenever the search jumps to an unrelated structure. A real change of electronic state at a given structure shows against its single point, and is then listed as a doubt."}, "known_errors": ["For five abstractions of H from silanes and germane by H or Br atoms in the gas, whose measured activation energies are 0.03 to 0.22 eV, r²SCAN+rVV10 and HSE06-D3(BJ) gave no barrier, and CCSD(T) on r²SCAN+rVV10's paths was 67% too low, so all missed our mark. The highest step of one atom's removal didn't predict the measured activation energies of eight whole etches of Si and SiO₂, and missed our mark. Three of those, all by halogens or their atoms, had a stage for which no path to a stable product was found, and the other five were off by 0.8 eV on average (about 80%).", "In a random 44 steps with a whole barrier, a harder search from another seed moved that by a mean 0.04 eV (3%), and lowered no highest saddle by over 0.05 eV, but in two it found only a barrier 0.3 or 0.5 eV (5 or 48%) higher. Of eight with a partial or stray path, it lowered one by 1.05 eV (75% of those barriers' mean). Of 11 with no barrier, it gave a saddle in one. ", "Energies are electronic ones, extrapolated to no smearing, with no zero-point, thermal or entropy terms and no spin–orbit coupling. They hold for this slab and coverage, and the slab's size wasn't varied for this case.", "A surface that earlier steps prepared may not be in its lowest form. ", "A radical's barrier depends on the side from which it comes, and even a harder search can miss the best side. "], "doubts": ["Semilocal DFT spreads an unpaired electron too widely, which usually lowers a radical's barriers, and can remove them."], "reacting_bonds": {"mechanism_searched": "The radical binds to the reacting Si atom, and the bond parts. An attack on the bond's other atom is another step.", "site_and_mechanism": "directly", "bonds_to_form": ["Si74–C98"], "bonds_to_break": ["Si74–O63"]}, "outcome": "One saddle was found on the path.", "values": [{"quantity": "barrier", "definition": "The energy of the saddle less that of the adsorbed complex. The path itself starts 0.08 eV above the latter, and no barrier between those two was calculated.", "eV": {"r²SCAN+rVV10": 2.68, "CCSD(T) on a cluster": 2.99, "HSE06-D3(BJ)": 2.79, "rev-vdW-DF2": 2.38, "RPBE": 2.42, "ωB97M-V on a cluster": 2.73}, "agreement": "The slab's 3 methods with dispersion span 0.41 eV, or 15% of r²SCAN+rVV10's value.", "zero_point_term_to_add_eV": {"r²SCAN+rVV10": -0.07}}, {"quantity": "saddle's energy from the gas", "definition": "The energy of the saddle less that of the reactants apart. It's negative where the saddle lies below the gas's level.", "eV": {"r²SCAN+rVV10": 2.32, "CCSD(T) on a cluster": 2.76, "HSE06-D3(BJ)": 2.58, "rev-vdW-DF2": 2.15, "RPBE": 2.7, "ωB97M-V on a cluster": 2.5}, "agreement": "The slab's 3 methods with dispersion agree on the sign, and span 0.43 eV, or 19% of r²SCAN+rVV10's value. RPBE, without dispersion, has the same sign as r²SCAN+rVV10.", "zero_point_term_to_add_eV": {"r²SCAN+rVV10": -0.04}}, {"quantity": "reverse barrier", "definition": "The energy of the saddle less that of the path's end.", "eV": {"r²SCAN+rVV10": 0.1, "CCSD(T) on a cluster": 0.32, "HSE06-D3(BJ)": 0.25, "rev-vdW-DF2": -0.01, "RPBE": 0.26, "ωB97M-V on a cluster": 0.26}, "agreement": "The slab's 3 methods with dispersion lie on both sides of zero, and span 0.26 eV.", "zero_point_term_to_add_eV": {"r²SCAN+rVV10": -0.03}}, {"quantity": "largest rise", "definition": "Each method's own largest rise from one state to a later one, between the reactants and the products, among the states that it calculated. In r²SCAN+rVV10 it's from the adsorbed complex to the saddle.", "eV": {"r²SCAN+rVV10": 2.68, "CCSD(T) on a cluster": 2.99, "HSE06-D3(BJ)": 2.79, "rev-vdW-DF2": 2.39, "RPBE": 2.7, "ωB97M-V on a cluster": 2.73}, "agreement": "The slab's 3 methods with dispersion span 0.40 eV, or 15% of r²SCAN+rVV10's value.", "zero_point_term_to_add_eV": {"r²SCAN+rVV10": -0.07}}, {"quantity": "adsorption energy", "definition": "The energy of the adsorbed complex less that of the reactants apart. It's negative where the gas binds, before it reacts. Only places near the reacting sites were searched.", "eV": {"r²SCAN+rVV10": -0.35, "CCSD(T) on a cluster": -0.23, "HSE06-D3(BJ)": -0.21, "rev-vdW-DF2": -0.23, "RPBE": 0.27, "ωB97M-V on a cluster": -0.23}, "agreement": "The slab's 3 methods with dispersion agree on the sign, and span 0.14 eV, or 40% of r²SCAN+rVV10's value. RPBE, without dispersion, has the opposite sign to r²SCAN+rVV10.", "zero_point_term_to_add_eV": {"r²SCAN+rVV10": 0.02}}, {"quantity": "reaction energy", "definition": "The energy of the path's end less that of the reactants apart. It's negative where the step releases energy. The product is the minimum in which this path ends, and may not be the lowest.", "eV": {"r²SCAN+rVV10": 2.23, "CCSD(T) on a cluster": 2.43, "HSE06-D3(BJ)": 2.33, "rev-vdW-DF2": 2.16, "RPBE": 2.44, "ωB97M-V on a cluster": 2.23}, "agreement": "The slab's 3 methods with dispersion agree on the sign, and span 0.17 eV, or 8% of r²SCAN+rVV10's value. RPBE, without dispersion, has the same sign as r²SCAN+rVV10.", "zero_point_term_to_add_eV": {"r²SCAN+rVV10": -0.01}}], "rate_constants": {"about": "log₁₀ of rates in s⁻¹ over one saddle at one site, by harmonic transition-state theory. Each takes its method's energies, and r²SCAN+rVV10's quantum vibrations of the atoms that the zero-point terms cover, with those under 50 cm⁻¹ raised to that. The spread is that of the methods with dispersion. It isn't the whole error, since tunnelling, other paths, anharmonic motion and the other atoms' entropy are left out. None is given where a barrier is too low for the theory, or from a molecule that the method binds by under 3kT. They haven't been checked against measurements, and aren't rates of growth or etching.", "tables": [{"of": "From the gas over the saddle. It's for a free site and an ideal gas at 1 Torr, and holds while adsorbed molecules mostly desorb again. None is given where they would mostly fill the site.", "rates": [{"celsius": 25, "log10_per_second": {"r²SCAN+rVV10": -37.7, "CCSD(T) on a cluster": -45.0, "HSE06-D3(BJ)": -41.9, "rev-vdW-DF2": -34.8, "RPBE": -43.9, "ωB97M-V on a cluster": -40.6}, "spread_in_decades": 10.2}, {"celsius": 250, "log10_per_second": {"r²SCAN+rVV10": -20.7, "CCSD(T) on a cluster": -24.9, "HSE06-D3(BJ)": -23.1, "rev-vdW-DF2": -19.0, "RPBE": -24.3, "ωB97M-V on a cluster": -22.4}, "spread_in_decades": 5.9}, {"celsius": 600, "log10_per_second": {"r²SCAN+rVV10": -11.4, "CCSD(T) on a cluster": -13.9, "HSE06-D3(BJ)": -12.9, "rev-vdW-DF2": -10.4, "RPBE": -13.6, "ωB97M-V on a cluster": -12.4}, "spread_in_decades": 3.5}]}, {"of": "From the adsorbed complex over the saddle. The molecule can desorb instead, so this doesn't rank gases by how readily they react.", "rates": [{"celsius": 25, "log10_per_second": {"r²SCAN+rVV10": -32.2, "CCSD(T) on a cluster": -37.5, "HSE06-D3(BJ)": -34.2, "rev-vdW-DF2": -27.2, "RPBE": null, "ωB97M-V on a cluster": -33.2}, "spread_in_decades": 10.3}, {"celsius": 250, "log10_per_second": {"r²SCAN+rVV10": -13.2, "CCSD(T) on a cluster": -16.2, "HSE06-D3(BJ)": -14.3, "rev-vdW-DF2": -10.3, "RPBE": null, "ωB97M-V on a cluster": -13.7}, "spread_in_decades": 5.9}, {"celsius": 600, "log10_per_second": {"r²SCAN+rVV10": -3.0, "CCSD(T) on a cluster": null, "HSE06-D3(BJ)": null, "rev-vdW-DF2": null, "RPBE": null, "ωB97M-V on a cluster": null}}]}, {"of": "Backwards from the path's end over the saddle.", "rates": [{"celsius": 25, "log10_per_second": {"r²SCAN+rVV10": 11.2, "CCSD(T) on a cluster": 7.4, "HSE06-D3(BJ)": 8.7, "rev-vdW-DF2": null, "RPBE": 8.4, "ωB97M-V on a cluster": 8.3}}, {"celsius": 250, "log10_per_second": {"r²SCAN+rVV10": 11.7, "CCSD(T) on a cluster": 9.5, "HSE06-D3(BJ)": 10.3, "rev-vdW-DF2": null, "RPBE": 10.1, "ωB97M-V on a cluster": 10.1}}, {"celsius": 600, "log10_per_second": {"r²SCAN+rVV10": 12.0, "CCSD(T) on a cluster": 10.7, "HSE06-D3(BJ)": 11.2, "rev-vdW-DF2": null, "RPBE": 11.1, "ωB97M-V on a cluster": 11.1}}]}]}, "notes": ["A separate search over sites and conformers found no product of this equation alone that lies more than 0.05 eV below this path's."], "states": {"about": "All of these are r²SCAN+rVV10's, unless a key names another method. An atom's number is its place in the cell, and a bonded neighbour is any atom within about 1.3 times the sum of the covalent radii, which at a saddle can be a mere contact. Energies count from the surface before the step, with any arriving gas far away. An imaginary wavenumber is from DFT's curvature along a direction that the optimiser's model gave, so its size is a lower limit. Atoms' moments are Hirshfeld's. A slab's gap and edges are those of the whole thin slab at its k-points, surface states and underside included, so they aren't the material's own. Where a molecule has no bound empty level, its LUMO is a state of its box. The dipole is the whole cell's, and is positive where its positive end is on top.", "in_order": [{"state": "the surface before the step", "is": "a minimum", "lengths_Å": {"Si74–O63": 1.6}, "bonded_neighbours_Å": {"O63": "Si74 1.60, Si48 1.61", "Si74": "F96 1.56, F94 1.57, O77 1.60, O63 1.60"}, "bader_charges_e": {"O63": -1.67, "Si74": 3.38}, "gap_eV": {"r²SCAN+rVV10": 6.53, "HSE06-D3(BJ)": 7.69}, "band_edges_from_the_vacuum_eV": {"r²SCAN+rVV10": {"highest_filled": -8.85, "lowest_empty": -2.32}, "HSE06-D3(BJ)": {"highest_filled": -9.82, "lowest_empty": -2.13}}, "dipole_e_Å": -0.87, "angles_deg": {"Si74–O63–Si48": 138}}, {"state": "the arriving gas", "is": "a molecule of CF₃", "bonded_neighbours_Å": {"C98": "F100 1.32, F101 1.32, F99 1.32"}, "bader_charges_e": {"C98": 1.99}, "moments_muB": {"molecule": 1.0, "C98": 0.66, "F99": 0.11, "F100": 0.11, "F101": 0.11}, "homo_lumo_gap_eV": {"r²SCAN+rVV10": 3.85, "HSE06-D3(BJ)": 4.78}}, {"state": "the adsorbed complex", "is": "a minimum off the path, the lowest that was found with the gas whole, which may lie at another site", "energy_eV": -0.35, "lengths_Å": {"F99–Si74": 3.23, "C98–F92": 2.86}, "bonded_neighbours_Å": {"Si74": "F96 1.56, F94 1.57, O63 1.60, O77 1.60", "F92": "Si72 1.57", "C98": "F100 1.32, F101 1.32, F99 1.33", "F99": "C98 1.33"}, "bader_charges_e": {"Si74": 3.38, "F92": -0.86, "C98": 2.0, "F99": -0.67, "sum over the atoms from the gas": -0.01}, "moments_muB": {"cell": 1.0, "C98": 0.65, "F100": 0.11, "F101": 0.11}, "gap_eV": {"r²SCAN+rVV10": 3.87, "HSE06-D3(BJ)": 4.86}, "dipole_e_Å": -0.84}, {"state": "the path's start", "is": "a minimum", "energy_eV": -0.27, "lengths_Å": {"Si74–C98": 3.96, "Si74–O63": 1.6}}, {"state": "the saddle", "is": "a saddle", "energy_eV": 2.32, "lengths_Å": {"Si74–C98": 1.94, "Si74–O63": 2.01}, "angles_deg": {"O63–Si74–C98": 168}, "imaginary_wavenumber_per_cm": 279, "bonded_neighbours_Å": {"O63": "Si48 1.65, Si74 2.01", "Si74": "F96 1.58, F94 1.61, O77 1.62, O63 2.01, C98 1.94", "C98": "F101 1.35, F100 1.35, F99 1.35, Si74 1.94"}, "bader_charges_e": {"O63": -1.03, "Si74": 3.31, "C98": 1.27, "sum over the atoms from the gas": -0.73}, "moments_muB": {"cell": 1.0, "O63": 0.69}, "gap_eV": {"r²SCAN+rVV10": 0.23, "HSE06-D3(BJ)": 1.34}, "dipole_e_Å": -1.16}, {"state": "the path's end", "is": "a minimum", "energy_eV": 2.23, "lengths_Å": {"Si74–C98": 1.91, "Si74–O63": 2.72}, "bonded_neighbours_Å": {"O63": "Si48 1.64", "Si74": "F96 1.56, F94 1.57, O77 1.60, C98 1.91", "C98": "F99 1.35, F101 1.35, F100 1.35, Si74 1.91"}, "bader_charges_e": {"O63": -0.89, "Si74": 3.29, "C98": 1.24, "sum over the atoms from the gas": -0.76}, "moments_muB": {"cell": 1.0, "O63": 0.84}, "gap_eV": {"r²SCAN+rVV10": 1.77, "HSE06-D3(BJ)": 3.38}, "dipole_e_Å": -1.03}]}, "structures": {"about": "Positions in Å of the reacting groups and the atoms that hold them, with the vacuum along +z. The minima and saddles are r²SCAN+rVV10's. The slab is periodic in its plane, so two bonded atoms may be printed a cell apart.", "the path's start": "Si48 7.55 2.54 11.95; O63 6.74 3.23 13.17; Si74 5.67 2.79 14.28; O77 5.73 1.21 14.53; F94 4.23 3.19 13.79; F96 5.95 3.54 15.61; C98 2.18 2.65 16.15; F99 1.50 3.16 15.14; F100 2.84 1.56 15.79; F101 1.41 2.42 17.19", "the saddle": "Si48 7.57 2.52 11.91; O63 6.74 3.29 13.12; Si74 5.28 2.81 14.42; O77 5.81 1.28 14.46; F94 4.51 3.21 13.06; F96 6.01 3.86 15.35; C98 3.68 2.67 15.51; F99 2.98 3.83 15.51; F100 2.84 1.70 15.10; F101 4.00 2.40 16.79", "the path's end": "Si48 7.58 2.56 11.91; O63 6.80 3.43 13.06; Si74 5.03 2.55 14.92; O77 5.80 1.20 14.55; F94 4.31 3.17 13.67; F96 5.95 3.58 15.65; C98 3.64 2.14 16.17; F99 2.90 3.22 16.48; F100 2.80 1.20 15.68; F101 4.15 1.65 17.32"}, "notes_on_the_results": {"doubts": ["This is one patch of 1.5 nm² of one glass, whose sites differ from each other and from other patches'. It has strained small rings, and hollows about 5 Å deep. Its highest filled level lies at its back."]}, "run_times": ["search for the lowest product with the learned potential PET-MAD and D3(BJ), 2 runs (97 to 101 atoms): 292 to 362 s each on 16 vCPUs (AMD EPYC).", "r²SCAN+rVV10 relaxation, with the learned potential PET-MAD choosing the steps, 12 runs (95 to 101 atoms): 36 to 627 s each on 16 vCPUs (AMD EPYC, AMD EPYC 9755, Intel Xeon).", "r²SCAN+rVV10 single point, with a search for lower electronic states, 14 runs (95 to 101 atoms): 47 to 263 s each on 16 vCPUs (AMD EPYC, AMD EPYC 9755, Intel Xeon, Intel Xeon 6975P-C).", "r²SCAN+rVV10 relaxation of a molecule in the DFT code, with the learned potential PET-MAD choosing the steps, 3 runs (2 to 4 atoms): 11 to 47 s each on 8 vCPUs (AMD EPYC).", "r²SCAN+rVV10 single point of a molecule in the DFT code, with a search for lower electronic states, 2 runs (2 to 4 atoms): 17 to 18 s each on 8 vCPUs (AMD EPYC).", "relaxations with the learned potential PET-MAD and D3(BJ) (97 atoms): 378 s on 8 vCPUs (AMD EPYC).", "search for the step's paths with the learned potential PET-MAD and D3(BJ) (101 atoms): 5,841 s on 16 vCPUs (AMD EPYC).", "starts for a second search with the learned potential PET-MAD and D3(BJ) (101 atoms): 397 s on 8 vCPUs (AMD EPYC).", "searches for saddles and their ends with a learned potential, and not DFT (101 atoms): 65 s on one shared H100.", "single points on a second search's paths with the learned potential PET-MAD and D3(BJ) (101 atoms): 75 s on 4 vCPUs (AMD EPYC).", "r²SCAN+rVV10 search for saddles and their ends in the DFT code, with the learned potential PET-MAD choosing the steps (101 atoms): 6,533 s on 16 vCPUs (Intel Xeon).", "first guesses at the step's saddles with the learned potential PET-MAD and D3(BJ) (101 atoms): 598 s on 16 vCPUs (AMD EPYC).", "relaxations with a learned potential, and not DFT (101 atoms): 33 s on one shared H100.", "checks of the proposed structures with the learned potential PET-MAD and D3(BJ) (101 atoms): 18 s on 8 vCPUs (Intel Xeon).", "rev-vdW-DF2 single point of a molecule in the DFT code, with a search for lower electronic states (4 atoms): 17 s on 8 vCPUs (AMD EPYC).", "RPBE single point of a molecule in the DFT code, with a search for lower electronic states (4 atoms): 12 s on 8 vCPUs (AMD EPYC).", "HSE06-D3(BJ) single point of a molecule in the DFT code, with a search for lower electronic states (4 atoms): 16 s on 8 vCPUs (AMD EPYC).", "rev-vdW-DF2 single point, with a search for lower electronic states (97 atoms): 32 s on 16 vCPUs (AMD EPYC).", "RPBE single point, with a search for lower electronic states (97 atoms): 32 s on 16 vCPUs (Intel Xeon).", "HSE06-D3(BJ) single point, with a search for lower electronic states (97 atoms): 339 s on 16 vCPUs (Intel Xeon).", "rev-vdW-DF2 single points on 3 structures in the DFT code, with a search for lower electronic states (101 atoms): 253 s on 16 vCPUs (Intel Xeon 6975P-C).", "RPBE single points on 3 structures in the DFT code, with a search for lower electronic states (101 atoms): 239 s on 16 vCPUs (AMD EPYC 9755).", "HSE06-D3(BJ) single points on 3 structures in the DFT code, with a search for lower electronic states (101 atoms): 47 s on one H100.", "r²SCAN+rVV10 force constants by finite differences in the DFT code, 4 runs (97 to 101 atoms): 887 to 1,866 s each on 16 vCPUs (AMD EPYC, AMD EPYC 9755, Intel Xeon).", "r²SCAN+rVV10 force constants by finite differences in the DFT code (4 atoms): 129 s on 8 vCPUs (AMD EPYC).", "search for open lines to the bond with the learned potential PET-MAD and D3(BJ) (101 atoms): 1,607 s on 16 vCPUs (AMD EPYC).", "r²SCAN+rVV10 search for a direct attack in the DFT code, with the learned potential PET-MAD choosing the steps, 5 runs (101 atoms): 670 to 1,498 s each on 16 vCPUs (AMD EPYC, Intel Xeon).", "search for an intact product with the learned potential PET-MAD and D3(BJ) (101 atoms): 629 s on 16 vCPUs (AMD EPYC).", "single points of a molecule or a capped cluster in HSE06-D3(BJ), ωB97M-V, r²SCAN+rVV10, in a triple-zeta basis, in the DFT code, 5 runs (4 to 14 atoms): 4 to 162 s each on 8 vCPUs (AMD EPYC, AMD EPYC 9755, Intel Xeon).", "CCSD(T) of a molecule or a capped cluster in a triple-zeta basis, with MP2 in a quadruple-zeta one, in the DFT code (10 atoms): 45 s on 16 vCPUs (Intel Xeon).", "CCSD(T) of a molecule or a capped cluster in a triple-zeta basis, with MP2 in a quadruple-zeta one, in the DFT code (4 atoms): 14 s on 8 vCPUs (AMD EPYC).", "CCSD(T) of a molecule or a capped cluster in a triple-zeta basis, with MP2 in a quadruple-zeta one, in the DFT code, 3 runs (14 atoms): 92 to 250 s each on 32 vCPUs (AMD EPYC, AMD EPYC 9755)."]}